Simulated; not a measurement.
{"formula": "SrPtZn11", "space_group": "C2/m", "property": "electric field gradients and quadrupole couplings", "method": {"name": "r²SCAN", "program": "dft", "known_error": "These runs use's own PAW data, which differ from the ground state's."}, "notes": ["The gradients are for atoms at rest. Vzz is the tensor's principal value of largest size. A coupling is the size of eQVzz/h, for the isotope's tabulated quadrupole moment Q (Stone, IAEA, INDC(NDS)-0833, 2021). A site's number counts its element's sites in the structure's order.", "Spin–orbit coupling is left out, which can move the gradients at and beside Pt. In our tests it moved some heavy elements' by next to nothing, and Bi's in Bi₂Se₃ by over half.", "At Sr, Zn1, Zn2, Zn3 and Zn4, a coarser mesh of k-points may change the gradient by up to a quarter, or by 0.04 × 10²¹ V/m² where it is small.", "We haven't compared a gradient at Pt with measurement, so the known error doesn't cover it."], "caution": "Some of these results are doubtful; see the notes after them.", "values": {"sites": {"Sr": {"Vzz_1e21_V_per_m2": -3.39, "asymmetry": 0.76, "isotope": "87Sr", "quadrupole_coupling_size_MHz": 25.0, "highest_NQR_line_MHz": 3.96}, "Pt": {"Vzz_1e21_V_per_m2": -2.02, "asymmetry": 0.92, "Vzz_axis": "at 14° to its shortest bond (to Zn)"}, "Zn1": {"Vzz_1e21_V_per_m2": -6.88, "asymmetry": 0.24, "isotope": "67Zn", "quadrupole_coupling_size_MHz": 20.3, "highest_NQR_line_MHz": 6.03}, "Zn2": {"Vzz_1e21_V_per_m2": -0.91, "asymmetry": 0.89, "isotope": "67Zn", "quadrupole_coupling_size_MHz": 2.68, "highest_NQR_line_MHz": 0.723}, "Zn3": {"Vzz_1e21_V_per_m2": -3.96, "asymmetry": 0.72, "isotope": "67Zn", "quadrupole_coupling_size_MHz": 11.7, "highest_NQR_line_MHz": 3.24}, "Zn4": {"Vzz_1e21_V_per_m2": 3.28, "asymmetry": 0.78, "isotope": "67Zn", "quadrupole_coupling_size_MHz": 9.68, "highest_NQR_line_MHz": 2.66}}}, "structure": {"cell": {"a": 5.111, "b": 12.836, "c": 6.821, "beta": 111.65}, "sites": [["Sr", "2a", 0, 0, 0], ["Pt", "2c", 0, 0, 0.5], ["Zn", "2d", 0, 0.5, 0.5], ["Zn", "4e", 0.25, 0.25, 0], ["Zn", "8j", 0.1159, 0.3822, 0.2305], ["Zn", "8j", 0.1692, 0.1772, 0.3582]], "relaxed_in": "r²SCAN", "starting_structure": "a calculated one from the Alexandria database"}, "ground_state": {"method": "r²SCAN", "program": "dft", "energy_above_hull_meV_per_atom": 70, "magnetic_order": "none"}, "notes_on_the_results": {"notes": ["At Pt, a coarser mesh of k-points changes the gradient by 23%.", "By Löwdin's projections in the DFT code, Pt's d orbitals hold 9.33 electrons, and dxy + dx²−y² − (dxz + dyz)/2 − dz² is +0.02, with z along the axis of Vzz. These counts move charge from anions to cations, so they compare only between sites with like neighbours, and to about 0.03 electron. A positive imbalance makes Vzz more positive, but uneven p orbitals, which aren't counted, often outweigh it.", "The gradient at Pt is what is left of large parts that cancel.", "Where the asymmetry is near 1, Vzz's sign and axis say little."]}, "run_times": {"this_property": ["r²SCAN single point with electric field gradients (13 atoms, 900 k-points): 2.5 min on 4 vCPUs (Intel Xeon).", "r²SCAN single point with electric field gradients on a coarser k-mesh as a check (13 atoms, 450 k-points): 74 s on 4 vCPUs (Intel Xeon).", "r²SCAN single point (13 atoms, 450 k-points): 21 s on 16 vCPUs (AMD EPYC).", "Together these used 21 vCPU-minutes."]}}